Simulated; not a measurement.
{"formula": "Ba2In2O5", "space_group": "Ima2", "property": "quasiparticle band gap", "method": {"name": "G₀W₀ from r²SCAN, without phonons or spin–orbit coupling, but for the values that name the coupling", "program": "dft", "known_error": "In our tests on 25 oxides such as SnO₂, CaO and LaAlO₃, G₀W₀ from r²SCAN missed 12 measured band gaps by 0.4 eV on average, either way, and lay 0.3 above 13 edges of absorption."}, "notes": ["For the gap with spin–orbit coupling, each band edge is moved as the coupling moves it in r²SCAN.", "Excitons absorb light below this gap: by some tens of meV in a covalent semiconductor, by up to several tenths of an eV in an oxide, and by 1 to 4 eV where molecular ions or separate groups, such as NO₂⁻ or VO₄³⁻, hold them.", "The DFT code gives the quasiparticle levels, and our own scripts extrapolate them in plane waves and k-points and interpolate them onto a denser mesh of k-points."], "caution": "Some of these results are doubtful; see the notes after them.", "structure": {"cell": {"a": 16.709, "b": 6.135, "c": 5.983}, "sites": [["Ba", "8c", 0.1089, 0.0152, 0], ["In", "4a", 0, 0, 0.4952], ["In", "4b", 0.25, 0.5632, 0.0263], ["O", "4b", 0.25, 0.6332, 0.3686], ["O", "8c", 0.008, 0.7459, 0.2488], ["O", "8c", 0.1371, 0.0537, 0.4741]], "relaxed_in": "r²SCAN", "starting_structure": "a calculated one from the Materials Project"}, "values": {"band_gap_eV": 2.57, "gap_type": "direct, or nearly so", "valence_top_at": "Γ", "conduction_bottom_at": "Γ", "least_direct_gap_eV": 2.57, "numerical_error_eV": 0.09, "quasiparticle_weight_at_valence_top": 0.77, "quasiparticle_weight_at_conduction_bottom": 0.83, "gap_between_the_same_states_in_r²SCAN_eV": 1.4, "gap_between_the_same_states_with_bare_exchange_eV": 9.1, "band_gap_with_spin_orbit_eV": 2.57, "least_direct_gap_with_spin_orbit_eV": 2.57}, "measured": ["Measured: optical gap 2.94 eV (at an unstated temperature, by diffuse reflectance spectroscopy, on a polycrystal)."], "ground_state": {"method": "r²SCAN", "program": "dft", "energy_above_hull_meV_per_atom": 1, "band_gap_eV": 1.4, "magnetic_order": "none"}, "notes_on_the_results": {"notes": ["Other k-points, in another valley or along a flat band, lie so near an edge in energy that whether the gap is direct is too close to tell.", "On 48 k-points, with the screening and the empty bands cut off at 100 eV, G₀W₀'s gap is an unconverged 2.09 eV. Extrapolating the mesh, from 27 and 48 points, changes that by −0.01 eV. Extrapolating the basis, by runs with harder PAW files and cutoffs of up to 260 eV on a coarser mesh, and by a remainder that is fitted to higher cutoffs in small cells, changes it by +0.49 eV. The numerical error is about ±0.09 eV, mostly from the basis.", "Spin–orbit coupling changes r²SCAN's gap by under 0.02 eV.", "The remaining notes are on the crystal's structure and ground state.", "Learned potentials relaxed some other structures of this formula and put them higher, and DFT didn't calculate them, so one may still be lower."]}, "run_times": {"this_property": ["G₀W₀@r²SCAN quasiparticle energies with their ground state, 4 runs (18 atoms): from 2.6 min (4 k-points, 1,568 bands, 165 eV screening cutoff) to 19 min (48 k-points, 772 bands, 100 eV screening cutoff) on 16 vCPUs (AMD EPYC), summing to 38 min.", "G₀W₀@r²SCAN quasiparticle energies with their ground state, 2 runs (18 atoms, 4 k-points): 3.7 min (772 bands, 100 eV screening cutoff) and 19 min (841 bands, 105 eV screening cutoff) on 4 vCPUs (Intel Xeon).", "r²SCAN single point with band energies, 2 runs (18 atoms, 32 k-points): 29 s (bands at 1 k-point) and 45 s (bands at 16 k-points) on 4 vCPUs (Intel Xeon).", "r²SCAN+SOC single point with band energies (18 atoms, 32 k-points, with a search for the band edges): 2.9 min on 16 vCPUs (AMD EPYC).", "Together these used 12 vCPU-hours."]}}